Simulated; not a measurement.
{"formula": "LaCu2Si", "space_group": "P6_3/mmc", "property": "Bader charges", "method": {"name": "r²SCAN, with Bader's analysis of the density", "program": "our DFT code", "known_error": "In our tests on over 100 crystals, our DFT code's and VASP's mean charges of an element differed by 0.01 e in the median, and by about 0.3 e at most, in perchlorates, where our DFT code's match a calculation with all the electrons."}, "notes": ["A Bader charge is not an oxidation state: in a salt it's usually smaller, and in an alloy it also counts how the atoms share the space.", "Our own script averages the atoms' charges, and gives any maximum of the density on a bond between two like atoms of a non-metal or metalloid to those atoms.", "Electrons between the atoms, as in an electride, count as an atom's unless the density has a maximum there."], "caution": "The crystal's structure or ground state is in some doubt; see the notes after the results.", "values": {"mean_charges_e": {"La": 1.42, "Cu": -0.47, "Si": -0.48}, "mean_basin_volumes_Å3": {"La": 23.4, "Cu": 15.6, "Si": 19.7}}, "structure": {"cell": {"a": 4.12, "c": 10.125}, "sites": [["La", "2c", "1/3", "2/3", 0.25], ["Cu", "4f", "1/3", "2/3", 0.5484], ["Si", "2a", 0, 0, 0]], "relaxed_in": "r²SCAN", "starting_structure": "a calculated one from the Alexandria database"}, "ground_state": {"method": "r²SCAN", "program": "our DFT code", "energy_above_hull_meV_per_atom": 83, "magnetic_order": "ferromagnetic", "kind_of_order_is_decided_in_this_method": false}, "notes_on_the_results": {"notes": ["The remaining notes are on the crystal's structure and ground state.", "DFT often gives a metal weak moments that the real one lacks, so this one's may not be real."]}, "run_times": {"this_property": ["Our DFT code, r²SCAN single point with Bader charges (8 atoms, 720 k-points, spin-polarised): 1.7 min on 4 vCPUs (Intel Xeon)."]}}